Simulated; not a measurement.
{"formula": "Rb3MnH5", "space_group": "I4/mcm", "property": "surface energy and band edges", "of": {"face": "(1 1 0)", "terminations": ["Rb2H2, with Rb at 0.77 Å beneath it as cut", "Rb, with 2 H at 0.63 Å beneath it as cut"]}, "method": {"name": "r²SCAN on a slab, with HSE06 for the band edges that are marked so", "program": "dft", "known_error": "Magnets with a gap are untested, and on ten faces of other crystals ionisation energies were on average 0.8 eV too low in r²SCAN and 0.4 eV off in HSE06, and up to 1.7 and 1.1 too low."}, "notes": ["The slab was started in the crystal's magnetic order, and no other was tried at the face.", "The band edges are the crystal's own, and leave out the face's states in the gap, which either side may hold.", "The moments are sizes, for each element's outermost atoms, however deep those lie. Each is within a sphere whose radius is about 0.4 of its atom's shortest bond, so a change in that bond at the face changes the value by that alone.", "The cut breaks 23.7 Rb–H (2.90 to 3.31 Å) bonds per nm², for the two new faces together.", "The slab's two sides differ, so its energy and stress are their means, and any pair of numbers is in the order of the terminations.", "The slab's atoms weren't shaken in DFT, so any distortion that orders the orbitals at the face may have been missed. In our tests with a U on six faces whose ions have a choice of orbitals, shaking lowered two surface energies, by 12 and 23%.", "The slab is bare and stoichiometric. A learned potential (PET-OMat) chose its cut and starting positions, from which r²SCAN relaxed it, with its middle held. A reconstruction may have been missed.", "The remaining notes are on the crystal's structure and ground state.", "r²SCAN can choose the wrong magnetic order, or give one to a crystal that really has none."], "caution": "Some of these results are doubtful; see the notes after them.", "values": {"mean_surface_energy_J_per_m2": 0.28, "ionisation_energy_eV": [4.05, 3.44], "electron_affinity_eV": [1.24, 0.63], "ionisation_energy_hse06_eV": [4.51, 3.91], "electron_affinity_hse06_eV": [0.67, 0.07], "filled_surface_states_above_valence_top_eV": 0.24, "mean_tensile_surface_stress_averaged_over_directions_N_per_m": 0.1, "outer_atoms_move_out_from_slab_middle_A": [{"Rb": -0.21, "H": -0.04}, {"Rb": -0.18}], "moment_within_spheres_of_topmost_atoms_μB": [{"Mn": 3.4}, {"Mn": 3.4}], "their_moment_within_spheres_in_the_crystal_μB": [{"Mn": 3.42}, {"Mn": 3.42}]}, "structure": {"cell": {"a": 7.91, "c": 12.045}, "sites": [["Rb", "4a", 0, 0, 0.25], ["Rb", "8h", 0.1814, 0.6814, 0], ["Mn", "4b", 0, 0.5, 0.25], ["H", "4c", 0, 0, 0], ["H", "16l", 0.125, 0.625, 0.3393]], "relaxed_in": "r²SCAN", "starting_structure": "a calculated one from the Materials Project", "slab": {"atoms": 54, "thickness_A": 16.8, "surface_cell": {"a": 8.22, "b": 8.22, "gamma": 94.2}}}, "ground_state": {"method": "r²SCAN", "program": "dft", "energy_above_hull_meV_per_atom": 0, "magnetic_order": "antiferromagnetic"}, "notes_on_the_results": {"notes": ["Another cut of this face gives 0.34 J/m².", "Another cut of this face, which the learned potential puts about as low or lower, wasn't calculated to the end or failed a check.", "The remaining notes are on the crystal's structure and ground state.", "Without a U, the gap in r²SCAN of a compound with moments on an open d shell can be several times too narrow."]}, "run_times": {"this_property": ["The learned potential PET-OMat, first guess at the structure, which DFT may not use (18 atoms): 9 s on 4 vCPUs (AMD EPYC).", "The learned potential PET-OMat, screening and relaxations of candidate slabs, 3 runs (at most 96 atoms): from 88 s (1 face) to 7.7 min (12 faces) on 16 vCPUs (AMD EPYC), summing to 12 min.", "r²SCAN relaxation in a fixed cell, 10 runs (spin-polarised, cell with vacuum): from 28 s (36 atoms, 4 k-points, 4 steps) to 2.8 min (108 atoms, 4 k-points, 4 steps) on 16 vCPUs, summing to 12 min.", "r²SCAN single point, 25 runs (spin-polarised): from 18 s (54 atoms, 2 k-points, cell with vacuum) to 19 min (108 atoms, 28 k-points, cell with vacuum) on 16 vCPUs, summing to 57 min.", "r²SCAN single point, 2 runs (18 atoms, spin-polarised): 26 s (36 k-points) and 31 s (45 k-points) on 4 vCPUs (Intel Xeon).", "r²SCAN single point with band energies, 5 runs (spin-polarised, cell with vacuum): from 61 s (54 atoms, 9 k-points, bands at 13 k-points) to 8.6 min (108 atoms, 6 k-points, bands at 17 k-points) on 16 vCPUs, summing to 18 min.", "r²SCAN single point with band energies (18 atoms, 3×3×3 k-mesh, bands at 1 k-point, spin-polarised): 15 s on 4 vCPUs (Intel Xeon).", "HSE06 single point, 6 runs (spin-polarised): from 26 s (18 atoms, 3×3×3 k-mesh) to 3.5 min (72 atoms, 2 k-points, cell with vacuum) on 16 vCPUs (Intel Xeon), summing to 9.8 min.", "Together these used 29 vCPU-hours.", "These runs were for 7 cuts of its faces together."]}}